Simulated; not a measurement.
{"formula": "K2TlPuCl6", "space_group": "P2_1/c", "property": "Bader charges", "method": {"name": "r²SCAN+U (U = 1 eV on Pu), with Bader's analysis of the density", "program": "our DFT code", "known_error": "In our tests on over 100 crystals, our DFT code's and VASP's mean charges of an element differed by 0.01 e in the median, and by about 0.3 e at most, in perchlorates, where our DFT code's match a calculation with all the electrons."}, "notes": ["A Bader charge is not an oxidation state: in a salt it's usually smaller, and in an alloy it also counts how the atoms share the space.", "Our own script averages the atoms' charges, and gives any maximum of the density on a bond between two like atoms of a non-metal or metalloid to those atoms.", "The values leave out spin–orbit coupling.", "The remaining notes are on the crystal's structure and ground state.", "With spin–orbit coupling a gap in r²SCAN+U is usually too narrow, so it needn't be nearer the real one than the gap without.", "r²SCAN+U can choose the wrong magnetic order, or give one to a crystal that really has none."], "caution": "The crystal's structure or ground state is in some doubt; see the notes after the results.", "structure": {"cell": {"a": 7.506, "b": 8.13, "c": 12.643, "beta": 122.44}, "sites": [["K", "4e", 0.2041, 0.0798, 0.7366], ["Tl", "2a", 0, 0, 0], ["Pu", "2d", 0.5, 0, 0.5], ["Cl", "4e", 0.1494, 0.1707, 0.4459], ["Cl", "4e", 0.2492, 0.7222, 0.4119], ["Cl", "4e", 0.4156, 0.0745, 0.2673]], "relaxed_in": "r²SCAN+U (U = 1 eV on Pu)", "starting_structure": "a calculated one from the Alexandria database"}, "values": {"mean_charges_e": {"K": 0.88, "Tl": 0.76, "Pu": 2.06, "Cl": -0.76}, "mean_basin_volumes_Å3": {"K": 22.5, "Tl": 32.9, "Pu": 20.4, "Cl": 36.7}}, "ground_state": {"method": "r²SCAN+U", "program": "our DFT code", "energy_above_hull_meV_per_atom": 31, "magnetic_order": "ferromagnetic", "kind_of_order_is_decided_in_this_method": false}, "notes_on_the_results": {"notes": ["The basins leave out 2% of the cell, where the density is under 0.001 electrons per bohr³.", "The remaining notes are on the crystal's structure and ground state.", "The ground state's moments on plutonium are the spins alone, without the orbital moments that spin–orbit coupling brings. The real moments on plutonium, and their order, may be quite different, or they may vanish.", "The magnetic order is undecided, since the lowest states are too close to rank with confidence. The spins lie 7.5 Å or more apart and hardly couple, so they would be paramagnetic at all but the lowest temperatures."]}, "run_times": {"this_property": ["Our DFT code, r²SCAN+U single point with Bader charges (20 atoms, 60 k-points, spin-polarised): 91 s on 16 vCPUs (Intel Xeon)."]}}